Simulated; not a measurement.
{"formula": "La2ReOs2B5", "space_group": "C2", "property": "plasma frequency and Fermi velocity", "method": {"name": "r²SCAN", "program": "The DFT code and BoltzTraP2 26.3.1", "known_error": "In our tests on 28 metals, its plasma frequencies missed the measured ones by 13% in the median and were mostly too high, most of all in the magnets Fe and FeSn, at 1.7 and 2.6 times the measured."}, "notes": ["BoltzTraP2 interpolated the bands from 414 irreducible k-points. The sums over the Fermi surface are at 300 K, without spin–orbit coupling. The plasma frequency is Drude's, unscreened. All electrons are taken to have one mean free path λ, which isn't calculated. Correlations that make electrons heavier are left out."], "structure": {"cell": {"a": 10.828, "b": 4.11, "c": 8.104, "beta": 125.31}, "sites": [["La", "4c", 0.1663, 0, 0.7608], ["Re", "2a", 0, 0.2246, 0], ["Os", "4c", 0.1326, 0.49, 0.4055], ["B", "2b", 0, 0.4963, 0.5], ["B", "4c", 0.0279, 0.731, 0.1209], ["B", "4c", 0.1437, 0.0043, 0.3144]], "relaxed_in": "r²SCAN", "starting_structure": "a calculated one from the Open Quantum Materials Database"}, "values": {"plasma_frequency_eV": 2.21, "rms_fermi_velocity_1e5_m_per_s": 3.79, "resistivity_times_mean_free_path_1e-16_ohm_m2": 39.3, "lowest_plasma_frequency_eV": 1.65, "highest_plasma_frequency_eV": 2.64, "resistivity_times_mean_free_path_along_best_axis_1e-16_ohm_m2": 27.5, "resistivity_times_mean_free_path_along_worst_axis_1e-16_ohm_m2": 69.6}, "ground_state": {"method": "r²SCAN", "program": "dft", "energy_above_hull_meV_per_atom": 0, "magnetic_order": "none"}, "notes_on_the_results": {"notes": ["The plasma frequency is 2.64 eV at 6° from a, 2.22 along b and 1.65 at 6° from the normal to the ab plane, with a root mean square of 2.21. On their own k-mesh, these sums have 0.19 states per eV and atom at the Fermi level.", "The resistivity times λ is 27.5 × 10⁻¹⁶ Ω m² at 6° from a, 39.2 along b and 69.6 at 6° from the normal to the ab plane, with a harmonic mean of 39.3."]}, "run_times": {"this_property": ["r²SCAN single point with band energies, 3 runs (10 atoms, 300 k-points): from 14 s (bands at 148 k-points) to 74 s (bands at 320 k-points) on 16 vCPUs (Intel Xeon), summing to 2.0 min.", "BoltzTraP2, band interpolation and Boltzmann transport, 2 runs (10 atoms, 3 bands): 3 s (148 irreducible k-points) and 3 s (414 irreducible k-points) on 4 vCPUs (Intel Xeon).", "Together these used 32 vCPU-minutes."]}}